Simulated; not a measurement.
{"formula": "Sr2Mg4Au3In", "space_group": "P-4m2", "property": "relaxed structure and formation energy", "method": {"name": "r²SCAN", "program": "our DFT code", "known_error": "On alloys and other crystals with few anions or none in our tests, it missed measured formation enthalpies by 0.05 eV per atom and volumes by 1.5% on average. Its competing phases and elements may have used any of our builds. Put on one zero, their energies agreed within 0.13 meV per atom in nine of ten, but about one magnetic run in fifty ended in another state."}, "notes": ["A learned potential took the relaxation's first steps, and DFT finished it. No distortion of lower symmetry was looked for, except any that an order of spins or orbitals brings, so the crystal may be unstable against one.", "The values with spin–orbit coupling rest on a further run, with no atom moved. All the others leave it out. In our tests on six compounds, our DFT code and VASP differed by 0.01 eV per atom on average in the coupling's effect on the formation energy.", "The hull is built from a list of measured and predicted phases of these elements, in the same method. Most of those were relaxed by a learned potential and then loosely by DFT, which in a few left the potential's cell as it was.", "In our tests the cohesive energies of 22 transition metals missed by 0.4 eV per atom on average, and a compound carries its elements' errors in proportion.", "The states at the Fermi level are averaged over about 0.1 eV.", "A label such as Mg1 counts that element's sites, in the structure's order.", "Our list of phases has no other structure of this formula, so none was compared."], "values": {"formation_energy_eV_per_atom": -0.531, "energy_above_hull_meV_per_atom": 82, "cohesive_energy_eV_per_atom": 2.84, "band_gap_eV": 0.0, "states_at_fermi_level_per_eV_per_atom": 0.52, "unenhanced_sommerfeld_coefficient_mJ_per_K2_per_mol_of_atoms": 1.22, "density_g_per_cm3": 6.61, "volume_Å3_per_atom": 24.59, "magnetic_order": "none", "formation_energy_with_spin_orbit_eV_per_atom": -0.544, "band_gap_with_spin_orbit_eV": 0.0, "states_at_fermi_level_with_spin_orbit_per_eV_per_atom": 0.5, "dimensions_of_bonding": 3, "is_polar": false, "nearest_neighbours_Å": {"Mg–Au": 2.68, "Mg–In": 2.8, "Sr–Mg": 3.5}, "neighbours": {"Sr": "8 Mg (4 at 3.50 and 4 at 3.72 Å), 6 Au (4 at 3.54 and 2 at 3.69 Å) and 2 In at 3.69 Å", "Mg1 and Mg2": "4 Au at 2.76 Å, 4 Mg at 3.25 Å and 4 Sr at 3.72 Å [distorted cuboctahedron]", "Mg3": "3 Au (1 at 2.68 and 2 at 2.80 Å), 2 In at 2.80 Å and 4 Sr at 3.50 Å", "Au1": "4 Mg at 2.80 Å, 4 In at 3.25 Å and 4 Sr at 3.69 Å [distorted cuboctahedron]", "Au2": "5 Mg (1 at 2.68 and 4 at 2.76 Å) and 4 Sr at 3.54 Å", "In": "4 Mg at 2.80 Å, 4 Au at 3.25 Å and 4 Sr at 3.69 Å [distorted cuboctahedron]"}, "lowest_mixture_of_other_formulas": [{"formula": "Sr2Mg4Au3", "space_group": "P-62m", "share_of_atoms": 0.338, "formation_energy_eV_per_atom": -0.606, "structure_is_by_analogy": true}, {"formula": "Sr2Mg12Au7", "space_group": "P-6", "share_of_atoms": 0.263, "formation_energy_eV_per_atom": -0.567, "structure_is_from": "Alexandria"}, {"formula": "SrMg2Au2", "space_group": "I4/mmm", "share_of_atoms": 0.25, "formation_energy_eV_per_atom": -0.664, "structure_is_from": "OQMD"}, {"formula": "SrIn2", "space_group": "P6_3/mmc", "share_of_atoms": 0.15, "formation_energy_eV_per_atom": -0.621, "structure_is_from": "the Materials Project"}], "energy_above_that_mixture_meV_per_atom": 82}, "structure": {"cell": {"a": 4.601, "c": 11.617}, "sites": [["Sr", "2g", 0, 0.5, 0.2518], ["Mg", "1a", 0, 0, 0], ["Mg", "1b", 0.5, 0.5, 0], ["Mg", "2g", 0, 0.5, 0.6374], ["Au", "1c", 0.5, 0.5, 0.5], ["Au", "2g", 0, 0.5, 0.8682], ["In", "1d", 0, 0, 0.5]], "relaxed_in": "r²SCAN", "before_relaxation": {"source": "a calculated one from the Alexandria database", "space_group": "P-4m2", "cell": {"a": 4.653, "c": 11.642}, "sites": [["Sr", "2g", 0, 0.5, 0.2502], ["Mg", "1a", 0, 0, 0], ["Mg", "1b", 0.5, 0.5, 0], ["Mg", "2g", 0, 0.5, 0.6393], ["Au", "1c", 0.5, 0.5, 0.5], ["Au", "2g", 0, 0.5, 0.8696], ["In", "1d", 0, 0, 0.5]]}}, "notes_on_the_results": {"notes": ["The formation energy is relative to fcc Sr (ferromagnetic in r²SCAN, unlike the real metal; the moments lower that metal by about 8 meV per Sr atom), hcp Mg, fcc Au and tetragonal In.", "No lower state came from starting with parallel spins."]}, "run_times": {"relaxation_and_ground_state": ["The learned potential PET-MAD, first guess at the structure, which DFT may not use (10 atoms): 12 s on 4 vCPUs (AMD EPYC).", "Our DFT code, r²SCAN single point, 5 runs (10 atoms): from 9 s (128 k-points, light settings) to 27 s (128 k-points, spin-polarised, light settings) on 4 vCPUs (AMD EPYC), summing to 1.7 min.", "Our DFT code, r²SCAN relaxation (10 atoms, 144 k-points, 6 steps): 31 s on 4 vCPUs (AMD EPYC).", "Our DFT code, r²SCAN single point with band energies (10 atoms, 196 k-points, bands at 101 k-points): 17 s on 16 vCPUs (Intel Xeon).", "Our DFT code, r²SCAN single point with density of states (10 atoms, 147 k-points, 1,176-point k-mesh for the density of states): 12 s on 16 vCPUs (AMD EPYC).", "Our DFT code, r²SCAN+SOC single point with density of states (10 atoms, 147 k-points, 1,176-point k-mesh for the density of states): 59 s on 16 vCPUs (AMD EPYC).", "Together these used 33 vCPU-minutes."]}}